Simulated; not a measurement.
{"fragment": "CH3I", "formula": "CH3I", "face": "Al₃Ta(110)", "about": "Part of a network of reactions for the thermal atomic layer deposition of Al3Ta on itself. The slab was cut from the crystal at rev-vdW-DF2's lattice (a = 3.846, c = 8.550 Å), and is 8.1 Å thick, with its lowest 57% of atoms held and Al outermost. In rev-vdW-DF2 it had the lowest surface energy of 23 endings of 9 low-index faces that aren't polar, each in its smallest cell, at chemical potentials midway between those of the film's equilibria with its two neighbouring solids. In rev-vdW-DF2's tests of this slab with Cl, CO and an adatom, a finer k-mesh than the energies' moved an energy of adsorption by up to 0.01 eV (0.7%), a wider cell (where the site was the same) by 0.01 eV (0.6%), and more held layers by 0.04 eV (2.3%), where the percentages are of those energies' mean size.", "method": "Plane-wave PAW DFT. rev-vdW-DF2 made the structures and vibrations, from starts that learned potentials proposed, and r²SCAN+rVV10, optB88-vdW and RPBE are single points on those structures. optB88-vdW is close kin to rev-vdW-DF2, so their agreement shows little, and RPBE has no dispersion, so it binds large fragments too weakly. A star marks what is adsorbed. Each fragment is alone in its cell on a clean face, where a film that grows is crowded and rough. Energies are electronic, with no zero-point energy unless they say so. The slab is Al66Ta18, with its lowest 48 atoms held, in a cell of 1.40 nm² by 25 Å, with a dipole correction. Its k-mesh is 2×2 shifted for structures and 3×3 for energies, which are extrapolated from a Gaussian smearing of 0.2 eV. Each energy had a search for lower electronic states. rev-vdW-DF2's also tested for a magnet, and the other methods have spin only where it found one. Free molecules and solids were relaxed in rev-vdW-DF2 too, in cells and meshes of their own, and each method has one cutoff for them and the slab. Atoms count as bonded within 1.22 times the sum of their covalent radii plus 0.1 Å, and hollows of different stacking aren't told apart. Wavenumbers are with the slab held still, so by the reduced mass the stretch of a bond to one of its atoms is too low, by up to about half where that atom is much the lighter.", "search": "The learned potential PET-MAD relaxed 40 starts, which were made by docking it at random sites. It then tried 16 changes to the lowest. Another learned potential relaxed 96 more starts. DFT relaxed 5 of the proposed structures.", "known_errors": ["Against 9 binding energies of H, O and small molecules on Ru, Rh and Ir, derived from measurements, the mean absolute error was 0.33 eV (29% of the mean size) in rev-vdW-DF2, 0.49 (43%) in r²SCAN+rVV10, 0.33 (29%) in optB88-vdW and 0.29 (25%) in RPBE. In rev-vdW-DF2, all of them were too strong. RPBE's error is mostly that of NH₃ and two alkanes, which it binds too weakly or not at all. In rev-vdW-DF2, 7 differences between them of over 0.2 eV (0.61 on average) were 25% off, and 100% had the right sign. So rev-vdW-DF2 missed our pass mark (0.2 eV and 25%, with differences under 50% off and 85% right in sign). Trends between faces are barely tested. No measured case had a halogen, a precursor or a large ligand, or was on Mo or a compound.", "A random 75 early fragments were searched again, about three times as hard and from another seed. In rev-vdW-DF2 that found a state over 0.1 eV lower (3% of a mean formation energy) in 6 of them, by at most 0.8 eV. The larger ones among them had had about 50 to 65 starts on PET-MAD, where later ones have 112."], "adsorption_energy_eV": {"reaction": "CH3I(g) → CH3I*", "rev-vdW-DF2": -0.47, "r²SCAN+rVV10": -0.49, "optB88-vdW": -0.51, "RPBE": -0.04, "range": "0.47 eV, 125% of their mean size (0.04 eV without RPBE)", "signs": "agree"}, "formation_energy_eV": {"reaction": "CH4(g) + HI(g) → CH3I* + H2(g)", "rev-vdW-DF2": 0.19, "r²SCAN+rVV10": 0.24, "optB88-vdW": 0.13, "RPBE": 0.7, "range": "0.57 eV, 181% of their mean size (0.11 eV without RPBE)", "signs": "agree"}, "desorption": {"about": "Whole, by detailed balance with an ideal gas, assuming that every collision sticks with no barrier, on 15 sites a nm². It may react sooner. The adsorbate's atoms vibrate harmonically on a rigid slab, with imaginary modes and those under 50 cm⁻¹ raised to that, which understates the entropy of what is loosely bound.", "°C": [200, 300, 400], "rev-vdW-DF2_zero_point_change_on_adsorbing_eV": 0.01, "free_energy_of_adsorption_at_10_Pa_eV": {"rev-vdW-DF2": [0.62, 0.84, 1.05], "r²SCAN+rVV10": [0.61, 0.82, 1.03], "optB88-vdW": [0.59, 0.8, 1.01]}, "log10_rate_constant_per_s": {"rev-vdW-DF2": [10.5, 11.1, 11.6], "r²SCAN+rVV10": [10.3, 11.0, 11.5], "optB88-vdW": [10.1, 10.8, 11.3], "range": [0.4, 0.3, 0.3]}, "unbound_at_this_structure_or_too_weakly_bound_for_a_rate_in": ["RPBE"]}, "in_rev-vdW-DF2": {"bonded": "I to 1 Al", "bonds_to_the_slab_Å": {"I5–Al(s)": [3.0]}, "own_bonds_Å": {"C1–H2": 1.09, "C1–H3": 1.09, "C1–H4": 1.1, "C1–I5": 2.17}, "bader_charge_e": -0.04, "bader_charges_e": {"C1": -0.17, "H2": 0.05, "H3": 0.05, "H4": 0.06, "I5": -0.04}, "work_function_eV": {"clean": 4.01, "with_it": 3.59}, "largest_move_of_a_slab_atom_Å": 0.04, "wavenumbers_cm-1": "13 28 30 50 89 99 488 860 876 1220 1403 1404 2954 3073 3108", "structure_Å": "C1 0.00 0.00 3.39; H2 -0.50 -0.75 4.01; H3 0.86 0.45 3.89; H4 0.25 -0.39 2.39; I5 -1.43 1.59 3.03; Al(s) -1.35 1.68 0.04"}, "run_times": ["a search for a fragment's poses with the learned potential PET-MAD (89 atoms): 156 s on 16 vCPUs (AMD EPYC).", "relaxations with a learned potential, and not DFT (89 atoms): 15 s on one shared H100.", "rev-vdW-DF2 relaxation of a slab, 6 runs (84 to 89 atoms): 35 to 372 s each on 16 vCPUs (AMD EPYC, Intel Xeon).", "rev-vdW-DF2 single point on a slab, with a search for lower electronic states, 3 runs (84 to 89 atoms): 18 to 240 s each on 16 vCPUs (AMD EPYC).", "r²SCAN+rVV10 single point on a slab, with a search for lower electronic states, 2 runs (84 to 89 atoms): 125 to 126 s each on 16 vCPUs (AMD EPYC).", "optB88-vdW single point on a slab, with a search for lower electronic states, 2 runs (84 to 89 atoms): 29 to 54 s each on 16 vCPUs (AMD EPYC).", "RPBE single point on a slab, with a search for lower electronic states, 2 runs (84 to 89 atoms): 28 to 33 s each on 16 vCPUs (AMD EPYC).", "rev-vdW-DF2 force constants of an adsorbate by finite differences in the DFT code (89 atoms): 349 s on 16 vCPUs (AMD EPYC)."]}